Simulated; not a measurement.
{"formula": "Sr2ZnBiAs", "space_group": "P2_1/m", "property": "refractive index and optical absorption", "method": {"name": "r²SCAN with spin–orbit coupling, by independent particles, with the shift that would give HSE06's gap without the coupling, and without excitons, local fields or phonons", "program": "dft", "known_error": "In our tests it missed 15 measured gaps of compounds of Tl, Pb or Bi by 0.4 eV on average, mostly too low, and eight refractive indices were 4% too high."}, "notes": ["Each transition is smeared by 0.1 eV, which limits how well an onset is placed.", "The remaining notes are on the crystal's structure and ground state.", "Without spin–orbit coupling, the gap in r²SCAN+rVV10 of a compound of Pb, Bi or Po can be far wider than the real one, as it is in PbTe and Bi₂Te₃.", "With spin–orbit coupling a gap in r²SCAN+rVV10 is usually too narrow, so it needn't be nearer the real one than the gap without."], "structure": {"cell": {"a": 7.661, "b": 4.526, "c": 9.464, "beta": 106.24}, "sites": [["Sr", "2e", 0.1942, 0.25, 0.3977], ["Sr", "2e", 0.231, 0.25, 0.9727], ["Zn", "2e", 0.5136, 0.25, 0.7357], ["Bi", "2e", 0.6953, 0.25, 0.302], ["As", "2e", 0.8309, 0.25, 0.823]], "relaxed_in": "r²SCAN+rVV10", "starting_structure": "a calculated one from the Alexandria database"}, "values": {"refractive_index_at_long_wavelengths": 3.4, "electronic_permittivity": 11.6, "refractive_index_at_589_nm": 3.56, "refractive_index_at_589_nm_by_polarisation": {"along b": 3.26, "at 31° from c": 3.4, "at 15° from a": 4.05}, "birefringence_at_long_wavelengths": 0.948, "birefringence_at_589_nm": 0.785, "abbe_number": null, "onset_of_direct_absorption_at_1_per_μm_eV": 0.53, "onset_above_band_gap_eV": 0.0, "onset_of_direct_absorption_at_10_per_μm_eV": 1.54, "direct_absorption_at_589_nm_per_μm": 31, "efficiency_of_an_ideal_solar_cell_0.5_μm_thick_by_direct_absorption_percent": 14.3}, "ground_state": {"method": "r²SCAN+rVV10", "program": "dft", "energy_above_hull_meV_per_atom": 29, "magnetic_order": "none"}, "notes_on_the_results": {"notes": ["Every transition is moved up by 0.10 eV, which without the coupling would make the least direct gap 0.65 eV, as in HSE06. The coupling narrows r²SCAN's least direct gap by 0.12 eV, to 0.43 eV, which the shift makes 0.53 eV. It narrows r²SCAN's band gap by 0.12 eV, and the same change turns the 0.65 eV in HSE06 into 0.53 eV.", "Some polarisation reaches 1 per μm at 0.53 eV, and at 1.45 eV all of them do, a spread of 0.92 eV. The first polarisation lies along b and the last along c, 90° apart. In between, the strongest absorption falls back to 0.77 per μm, at 0.68 eV.", "Up to 8 eV, the mean ε₂, smoothed by 0.1 eV, has a peak of 11 at 2.8 eV.", "Light of 589 nm lies above the direct gap, so the index there is the real part of a complex one, which we haven't tested and which can change fast with the wavelength. The mean index doesn't rise from 656 nm to 486, where it is 3.85 and 3.25, so it has no Abbe number.", "Sunlight (AM1.5G) offers 65.8 mA/cm² above the band gap of 0.53 eV, of which a film 500 nm thick on a mirror, with no reflection at its front, absorbs 58.5. With only the radiative loss of a perfect absorber with that gap, a film's efficiency would be 14.3%.", "Without the coupling, by the same functional and shift, absorption would reach 1 per μm at 0.88 eV, which is 0.23 eV above its band gap of 0.65 eV; the spread between polarisations would be 1.05 eV; at 589 nm the absorption would be 29 per μm and the index 3.97; a film's efficiency would be 18.2%."]}, "run_times": {"this_property": ["r²SCAN single point, 2 runs (10 atoms): 10 s (32 k-points) and 19 s (120 k-points) on 4 vCPUs (AMD EPYC).", "r²SCAN single point with band energies (10 atoms, 72 k-points, bands at 133 k-points): 15 s on 16 vCPUs (AMD EPYC).", "r²SCAN single point with band energies (10 atoms, 72 k-points, bands at 16 k-points): 17 s on 4 vCPUs (AMD EPYC).", "HSE06 single point with band energies (10 atoms, 50 k-points, bands at 6 k-points): 21 s on 16 vCPUs (AMD EPYC).", "r²SCAN+SOC single point with band energies (10 atoms, 50 k-points, with a search for the band edges over many further k-points): 18 s on 16 vCPUs (AMD EPYC).", "r²SCAN+SOC ground state and band symmetries (10 atoms, 96 k-points): 97 s on 16 vCPUs (AMD EPYC).", "r²SCAN+SOC single point with independent-particle optics (10 atoms, 120 k-points, 960-point k-mesh for the optics, 274 bands): 8.8 min on 16 vCPUs (AMD EPYC).", "r²SCAN single point with independent-particle optics (10 atoms, 120 k-points, 960-point k-mesh for the optics, 137 bands): 61 s on 16 vCPUs (AMD EPYC).", "r²SCAN single point with independent-particle optics (10 atoms, 120 k-points, 60-point k-mesh for the optics, 137 bands, k·p interpolation between the k-points): 69 s on 4 vCPUs (AMD EPYC).", "Together these used 3.4 vCPU-hours."]}}